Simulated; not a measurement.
{"formula": "Ba4GeP", "space_group": "I4_1/amd", "property": "electric field gradients and quadrupole couplings", "method": {"name": "r²SCAN", "program": "dft", "known_error": "In our tests on 74 crystals, none a known magnet or with a U, 83 quadrupole couplings lay typically 10% from the measured ones, but small ones can be far off, and in four salts with nearly degenerate d orbitals Fe's Mössbauer splittings were mostly 1.6 to 3 times too large."}, "notes": ["The gradients are for atoms at rest. Vzz is the tensor's principal value of largest size. A coupling is the size of eQVzz/h, for the isotope's tabulated quadrupole moment Q (Stone, IAEA, INDC(NDS)-0833, 2021).", "The gradients are those of the magnetic state, whose order, uneven filling of the orbitals or slight distortion can give a site a gradient or an asymmetry that the structure's symmetry forbids. Where it makes a site's atoms differ, the largest is given. An NQR line leaves out the hyperfine field of that order, which would split it."], "caution": "Some of these results are doubtful; see the notes after them.", "structure": {"origin_choice": 2, "cell": {"a": 7.846, "c": 15.715}, "sites": [["Ba", "16f", 0.2546, 0, 0], ["Ge", "4a", 0, 0.75, 0.125], ["P", "4b", 0, 0.25, 0.375]], "relaxed_in": "r²SCAN", "starting_structure": "a calculated one from the Alexandria database"}, "values": {"sites": {"Ba": {"Vzz_1e21_V_per_m2": -0.58, "asymmetry": 0.26, "Vzz_axis": "at 84° to its shortest bond (to P)", "isotope": "137Ba", "quadrupole_coupling_size_MHz": 3.34, "highest_NQR_line_MHz": 1.69}, "Ge": {"Vzz_1e21_V_per_m2": 0.34, "asymmetry": 0.0, "isotope": "73Ge", "quadrupole_coupling_size_MHz": 1.63, "highest_NQR_line_MHz": 0.272}, "P": {"Vzz_1e21_V_per_m2": -0.11, "asymmetry": 0.0}}}, "ground_state": {"method": "r²SCAN", "program": "dft", "energy_above_hull_meV_per_atom": 9, "magnetic_order": "ferromagnetic"}, "notes_on_the_results": {"notes": ["At Ge and P, a coarser mesh of k-points may change the gradient by up to a quarter, or by 0.04 × 10²¹ V/m² where it is small.", "The remaining notes are on the crystal's structure and ground state.", "DFT often gives a metal weak moments that the real one lacks, so this one's may not be real."]}, "run_times": {"this_property": ["r²SCAN single point with electric field gradients, 2 runs (12 atoms, spin-polarised): 38 s (392 k-points) and 38 s (200 k-points) on 16 vCPUs (AMD EPYC)."]}}